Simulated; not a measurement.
{"formula": "LiMnPuO6", "space_group": "P-31c", "property": "magnetic ground state among collinear orders", "method": {"name": "r²SCAN+U (U = 1.7 eV on Mn and 1 eV on Pu)", "program": "dft", "known_error": "On oxides and halides with a U in our tests, it told rightly whether a magnet has a net moment or is an antiferromagnet in 158 of 184, missed measured ordered moments by 0.3 μB on average, and gave an order to 10 of 11 that really have none."}, "notes": ["The moments are spins alone, and a site's is that within a sphere whose radius is about 0.4 of its atom's shortest bond.", "The values with spin–orbit coupling rest on a further run, with no atom moved and the spins started along c. All the others leave it out. A small change in an actinide's spin doesn't show that the coupling matters little.", "The moments on plutonium are the spins alone, without the orbital moment, which opposes the spin and is usually as large or larger. The real moments on plutonium, and their order, may be quite different, or they may vanish.", "In our tests on oxides, the gap in r²SCAN with a U missed measured ones by 0.5 eV on average, and was about as often too wide as too narrow.", "With spin–orbit coupling a gap in r²SCAN+U is usually too narrow, so it needn't be nearer the real one than the gap without."], "caution": "Some of these results are doubtful; see the notes after them.", "values": {"magnetic_order": "ferromagnetic", "kind_of_order_is_decided_in_this_method": true, "net_moment_μB_per_formula_unit": 4.0, "magnetisation_T": 0.45, "site_moments_μB": {"Mn": 2.55, "Pu": 1.4, "O": -0.09}, "with_spin_orbit": {"sizes_of_spin_moments_μB": {"Mn": 2.55, "Pu": 1.24}, "net_spin_moment_μB_per_formula_unit": 3.95}, "without_it_on_the_same_k_points": {"sizes_of_spin_moments_μB": {"Mn": 2.55, "Pu": 1.4}, "net_spin_moment_μB_per_formula_unit": 4.0}, "list_of_orders": [{"order": "parallel spins", "energy_meV_per_magnetic_atom": 0}, {"order": "spins opposed in none of the Mn–Pu pairs at 2.96 Å, half at 4.58 Å and none at 5.93 Å", "energy_meV_per_magnetic_atom": 0.5}, {"order": "spins opposed in none of the Mn–Pu pairs at 2.96 Å, all at 4.58 Å and none at 5.93 Å", "energy_meV_per_magnetic_atom": 1.1}, {"order": "spins opposed in 1/3 of the Mn–Pu pairs at 2.96 Å, none at 4.58 Å and 2/3 at 5.93 Å", "energy_meV_per_magnetic_atom": 17.1}, {"order": "Mn opposed to Pu (spins opposed in all of the Mn–Pu pairs at 2.96 Å, all at 4.58 Å and all at 5.93 Å) (1.1 μB on Pu)", "energy_meV_per_magnetic_atom": 47}]}, "structure": {"cell": {"a": 5.132, "c": 9.169}, "sites": [["Li", "2b", 0, 0, 0], ["Mn", "2c", "1/3", "2/3", 0.25], ["Pu", "2d", "2/3", "1/3", 0.25], ["O", "12i", 0.0149, 0.3643, 0.1376]], "relaxed_in": "r²SCAN+U (U = 1.7 eV on Mn and 1 eV on Pu)", "starting_structure": "a calculated one from the Alexandria database"}, "ground_state": {"method": "r²SCAN+U", "program": "dft", "energy_above_hull_meV_per_atom": 206}, "notes_on_the_results": {"notes": ["By their coarse meshes of k-points, the list's energies can be several meV off.", "This is the lowest state found from 16 collinear starts. The list's distances and energies, per Mn or Pu atom, are from rougher runs with fewer k-points, on the structure relaxed from parallel spins. With the full k-points, and relaxed only where that promised a gain, the best other state lies 0.6 meV per Mn or Pu atom higher. The list leaves out further states, from +17.1 up.", "The electrons with a U may settle in several states, and this is the lowest that a search found in this cell."]}}